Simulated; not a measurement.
{"formula": "GaP", "space_group": "F-43m", "property": "the elastic constants, and the bulk, shear and Young's moduli", "method": {"name": "small strains, starting from the crystal as relaxed in rev-vdW-DF2", "program": "VASP 6.6.1", "run_in": "rev-vdW-DF2", "as_run": ["VASP strained the relaxed crystal, in rev-vdW-DF2."], "in_general": "The cell is strained slightly along each independent direction, its atoms are relaxed, and the elastic constants are read from the stresses, in the ground state's own method and magnetic order. The moduli are Hill's means for a dense polycrystal at 0 K. They say how a perfect crystal gives at first, and nothing of when it yields or breaks. Our DFT code, VASP or ABINIT gives the forces and stresses, and our own scripts fit the constants to them. Outside our DFT code they also relax the atoms, and they correct VASP's stress for its cutoff."}, "notes": ["VASP strained the relaxed crystal, in rev-vdW-DF2."], "structure": {"cell": {"a": 5.484}, "sites": [["Ga", "4a", 0, 0, 0], ["P", "4c", 0.25, 0.25, 0.25]], "relaxed_in": "rev-vdW-DF2", "starting_structure": "a measured one from the Crystallography Open Database"}, "values": {"bulk_modulus_in_GPa": 78, "shear_modulus_in_GPa": 51, "Young's_modulus_in_GPa": 126}, "notes_on_the_results": {"notes": ["Elastic constants in GPa (atoms relaxed under strains of about 1%): C₁₁ = 126, C₁₂ = 54.4, C₄₄ = 64.7.", "A polycrystal, by Hill's mean: bulk modulus 78.3 GPa, shear modulus 51.1 GPa, Young's modulus 126 GPa, Poisson's ratio 0.23."]}, "run_times": {"this_calculation": ["The learned potential PET-OMat, finite-difference Hessian to precondition DFT's relaxation, 2 runs (2 atoms): 9 s each on 4 vCPUs (AMD EPYC).", "VASP, rev-vdW-DF2 relaxation in a fixed cell for the elastic constants, 2 runs (2 atoms, 432 k-points, 2 steps): 21 to 23 s each on 16 vCPUs (AMD EPYC).", "Together these used 13 vCPU-minutes."]}}